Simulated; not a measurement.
{"material": "amorphous SiO₂/largely crystalline HfO₂ with an oxide layer of 75% W and 25% Ce", "family": "dipole layers between amorphous silica and largely crystalline hafnia", "design": {"dopant": "W", "codopant": "Ce", "share": 25}, "added_cations_1e14_per_cm2": {"Ce": 1.81, "W": 5.44}, "method": "Learned potentials made this structure. NEP89 quenched the two films, and PET-MAD relaxed them, and then, with every mass set to 25 u, melted the middle of the stack at 5000 K, held it at 3200 K for 4.5 ps, cooled it to 1400 K in 9 ps and then to 100 K, and relaxed it. r²SCAN at 500 eV (PAW, Γ point, dipole correction) then relaxed it for up to 12 steps, towards 0.12 eV/Å. Atoms tagged 0 stayed where the potentials put them, and those tagged 2 moved as one body. The undoped stacks' and crystalline oxides' values were calculated beforehand in the DFT code, with the same PAW files. A threshold shift is the vacuum step of a blank, which is the same stack with a layer of HfO₂, less this stack's.", "check_against_measurements": "This method missed its check: for six elements, differences between mean shifts were 0.32 V off, where 0.25 was allowed and predicting no change gives 0.44. That supports a large change's direction, and not its size. The other quantities are unchecked. No measured shift was compared for Ce. No measured shift was compared for W.", "limits": "There is no silicon channel, gate metal or fixed charge, and the layer was put at the interface by hand. The potentials have no explicit long-range electrostatics. PET-MAD's energies favour large dipoles more than r²SCAN's do, so it probably exaggerates differences between layers. The slab's free faces can set its gap. The melt's height is fixed by an assumed volume for each oxide, which the added thickness mostly repeats.", "note": "This is one small glass. Its step scatters from glass to glass by 0.6 to 1.2 V, depending on the layer, so only the mean of many is a prediction. A state's shares are as the DFT code divides it among the atoms, and another division would give other shares.", "zero_of_the_shifts": "The blank only adds HfO₂ to HfO₂, which should shift nothing, yet its vacuum step lies 0.26 ± 0.05 V from that of the stack with no layer, for an unknown cause. So the zero of these shifts is unsure by about that much, and those from the blank were mostly more negative than the measured ones.", "threshold_shift_of_all_cells_V": {"mean": -0.38, "standard_error": 0.066, "cells": 123, "mean_from_the_stack_with_no_layer": -0.108}, "r2SCAN": {"vacuum_step_hafnia_less_silica_eV": -0.904, "slab_gap_eV": 1.066, "highest_filled_state_shares": {"Si": 0.0, "O": 0.95, "Hf": 0.04, "W": 0.0, "Ce": 0.0}, "lowest_empty_state_shares": {"Si": 0.0, "O": 0.04, "Hf": 0.0, "W": 0.0, "Ce": 0.95}, "threshold_shift_V": -1.4, "largest_force_left_eV_per_angstrom": 0.08, "dopants": {"Ce": {"effective_coordination_number": 4.02, "oxygen_bond_angstrom": 2.178, "share_of_its_oxygens_on_Si": 0.25, "share_of_its_oxygens_on_Hf": 0.62}, "W": {"effective_coordination_number": 4.39, "oxygen_bond_angstrom": 1.829, "share_of_its_oxygens_on_Si": 0.17, "share_of_its_oxygens_on_Hf": 0.66}}, "Si_O_Si_bridges": 43, "oxygens_on_one_Si": 10, "O_O_bonds": 0}, "structure_from_the_learned_potentials": {"cell_angstrom": [10.5, 10.5, 31.0], "elements": "Si O Si Si Si O O Si O O Si O O O O O Si O Si O O O O Si O Si Si O O O O Si O O O Si Si Si O O O Si Si Si Si O Si O O O O O O Si O O Si O O O O O O O O O Si O O Si O O Hf Hf O O O O Hf O Hf O O O O O O O Hf O O O O Hf Hf O O O Hf Hf O O Hf Hf O O O Hf O O O O O O O Hf Hf O Hf O O O O O O O O Hf O Hf O Hf Hf O O Hf O Hf O Hf O Hf Hf O O W O O O O O W W O O O O O O O O O Ce W O W W O O O O Ce O O", "tags": "000101000001100001110101011000110100001110110110101011000011010011101011212221211122111211212222122122212211221122212211112211121211211221221111111111111111111111111111111111", "positions_angstrom": [[4.517, 4.554, 6.467], [3.075, 4.313, 7.16], [4.161, 9.939, 6.484], [7.74, 7.723, 12.66], [8.043, 7.101, 6.55], [4.158, 0.539, 10.535], [4.951, 3.144, 5.81], [3.866, 0.668, 8.965], [1.1, 3.578, 8.827], [8.564, 9.489, 8.915], [5.426, 1.963, 6.827], [9.929, 0.084, 10.746], [10.082, 1.629, 12.733], [9.339, 2.092, 8.555], [1.422, 2.11, 6.72], [8.844, 5.83, 5.953], [1.598, 0.598, 7.3], [4.276, 6.67, 11.954], [3.115, 10.303, 11.529], [8.025, 8.687, 11.366], [9.036, 8.365, 6.612], [0.599, 4.069, 12.745], [6.899, 2.22, 7.393], [7.96, 3.644, 14.703], [2.257, 0.732, 8.779], [5.582, 5.839, 11.495], [9.177, 9.187, 10.358], [7.51, 6.721, 8.047], [4.508, 1.939, 8.181], [8.569, 0.456, 6.658], [0.499, 9.284, 12.615], [1.087, 8.244, 11.392], [5.689, 4.797, 7.574], [2.854, 5.051, 13.5], [2.621, 10.382, 6.264], [6.006, 6.187, 8.346], [9.541, 4.578, 6.668], [8.461, 1.982, 7.174], [1.598, 6.84, 11.981], [5.741, 5.975, 9.908], [10.378, 8.059, 10.343], [9.264, 9.726, 7.448], [1.384, 4.546, 14.082], [2.956, 6.525, 12.854], [1.624, 3.633, 7.274], [1.89, 0.833, 11.896], [0.334, 0.381, 12.052], [5.227, 0.574, 6.012], [6.922, 6.387, 12.192], [0.638, 4.596, 6.409], [0.651, 5.873, 14.656], [5.017, 7.252, 7.625], [0.097, 0.688, 15.206], [3.504, 9.159, 14.244], [9.304, 4.631, 8.302], [4.519, 5.859, 5.476], [5.155, 7.275, 5.999], [0.322, 10.137, 7.493], [8.493, 2.296, 15.421], [3.943, 9.792, 12.801], [6.736, 7.377, 5.615], [9.136, 7.314, 13.349], [4.384, 8.617, 5.577], [4.37, 9.854, 8.123], [2.374, 9.037, 10.801], [9.644, 3.444, 10.75], [9.826, 3.201, 12.341], [8.979, 3.137, 6.152], [2.934, 7.653, 14.004], [10.008, 3.449, 9.187], [1.51, 3.326, 15.088], [8.518, 3.683, 13.178], [3.671, 2.933, 24.004], [1.722, 6.204, 21.445], [8.914, 1.522, 23.519], [3.673, 1.561, 25.478], [1.924, 4.051, 23.702], [5.968, 10.261, 21.209], [0.172, 2.937, 23.999], [7.142, 2.554, 21.9], [3.769, 4.113, 20.021], [1.879, 6.965, 19.534], [5.419, 1.523, 23.518], [3.669, 6.821, 25.449], [9.477, 3.543, 20.279], [10.089, 0.245, 21.573], [9.581, 3.11, 17.627], [1.926, 9.308, 23.69], [2.701, 0.906, 18.564], [6.567, 9.039, 17.284], [7.171, 4.382, 25.523], [0.503, 5.103, 17.948], [3.668, 4.379, 25.524], [0.174, 8.191, 23.97], [5.419, 5.529, 25.088], [8.92, 4.048, 23.707], [3.857, 5.614, 21.38], [3.677, 9.617, 25.508], [8.924, 0.267, 25.096], [8.836, 5.199, 17.539], [5.419, 4.049, 23.712], [0.173, 4.381, 25.517], [7.174, 8.188, 23.974], [4.42, 9.193, 20.153], [0.17, 6.821, 25.442], [5.417, 6.776, 23.496], [1.732, 4.423, 20.388], [8.976, 6.667, 21.255], [5.428, 9.306, 23.693], [1.924, 6.781, 23.492], [0.309, 8.036, 21.589], [7.733, 1.599, 19.655], [7.168, 1.563, 25.48], [0.176, 9.619, 25.508], [0.173, 1.562, 25.469], [8.534, 8.469, 17.873], [3.675, 8.189, 23.972], [7.168, 6.821, 25.451], [2.164, 1.409, 15.376], [3.902, 8.169, 21.781], [7.301, 6.728, 17.82], [3.714, 2.83, 21.79], [8.915, 6.778, 23.493], [7.178, 9.618, 25.514], [5.261, 4.285, 11.959], [5.13, 6.682, 16.181], [3.734, 2.192, 13.97], [1.923, 5.529, 25.081], [2.418, 9.656, 19.734], [7.169, 2.935, 24.005], [10.444, 5.506, 21.829], [5.695, 6.559, 21.452], [8.921, 5.529, 25.083], [7.423, 4.201, 18.584], [7.342, 7.913, 21.93], [5.426, 0.267, 25.097], [1.927, 1.525, 23.517], [0.699, 3.194, 19.057], [8.924, 9.306, 23.691], [1.927, 0.267, 25.094], [5.612, 3.263, 20.052], [0.445, 9.64, 20.186], [5.268, 1.712, 21.332], [0.197, 8.772, 18.266], [0.86, 1.221, 19.581], [9.722, 1.503, 16.563], [6.31, 3.52, 14.556], [9.713, 7.0, 16.805], [4.328, 0.796, 19.727], [1.834, 7.323, 16.664], [8.513, 8.844, 15.696], [5.194, 2.915, 13.242], [7.689, 3.3, 20.125], [4.767, 9.173, 15.219], [3.435, 0.917, 16.748], [4.615, 5.523, 18.666], [2.227, 9.968, 14.754], [9.404, 6.649, 19.246], [8.961, 0.23, 17.471], [6.81, 8.53, 13.703], [8.294, 4.873, 15.653], [4.18, 8.352, 18.21], [0.04, 7.853, 14.827], [0.857, 6.964, 18.044], [5.999, 1.643, 12.486], [6.641, 9.335, 15.42], [5.35, 6.987, 17.856], [1.047, 1.708, 17.188], [6.735, 0.502, 15.177], [7.338, 5.33, 21.127], [8.792, 9.238, 19.824], [8.118, 0.001, 21.486], [5.825, 7.689, 19.864], [2.762, 2.929, 18.711]]}, "structure_after_r2SCAN": {"cell_angstrom": [10.5, 10.5, 31.0], "elements": "Si O Si Si Si O O Si O O Si O O O O O Si O Si O O O O Si O Si Si O O O O Si O O O Si Si Si O O O Si Si Si Si O Si O O O O O O Si O O Si O O O O O O O O O Si O O Si O O Hf Hf O O O O Hf O Hf O O O O O O O Hf O O O O Hf Hf O O O Hf Hf O O Hf Hf O O O Hf O O O O O O O Hf Hf O Hf O O O O O O O O Hf O Hf O Hf Hf O O Hf O Hf O Hf O Hf Hf O O W O O O O O W W O O O O O O O O O Ce W O W W O O O O Ce O O", "tags": "000101000001100001110101011000110100001110110110101011000011010011101011212221211122111211212222122122212211221122212211112211121211211221221111111111111111111111111111111111", "positions_angstrom": [[4.517, 4.554, 6.467], [3.075, 4.313, 7.16], [4.161, 9.939, 6.484], [7.834, 7.914, 12.691], [8.043, 7.101, 6.55], [4.205, 0.636, 10.525], [4.951, 3.144, 5.81], [3.866, 0.668, 8.965], [1.1, 3.578, 8.827], [8.564, 9.489, 8.915], [5.426, 1.963, 6.827], [10.008, 0.241, 10.736], [10.132, 1.809, 12.748], [9.339, 2.092, 8.555], [1.422, 2.11, 6.72], [8.844, 5.83, 5.953], [1.598, 0.598, 7.3], [4.314, 6.851, 11.892], [3.194, 10.472, 11.594], [8.105, 8.896, 11.413], [9.036, 8.365, 6.612], [0.797, 4.196, 12.747], [6.899, 2.22, 7.393], [8.231, 3.973, 14.81], [2.257, 0.732, 8.779], [5.641, 6.013, 11.514], [9.244, 9.338, 10.37], [7.51, 6.721, 8.047], [4.508, 1.939, 8.181], [8.569, 0.456, 6.658], [0.544, 9.509, 12.682], [1.138, 8.439, 11.503], [5.689, 4.797, 7.574], [2.998, 5.283, 13.561], [2.621, 10.382, 6.264], [6.006, 6.187, 8.346], [9.541, 4.578, 6.668], [8.461, 1.982, 7.174], [1.647, 7.085, 12.199], [5.779, 5.994, 9.917], [10.461, 8.222, 10.422], [9.264, 9.726, 7.448], [1.548, 4.715, 14.102], [3.088, 6.761, 12.932], [1.624, 3.633, 7.274], [1.961, 1.011, 11.912], [0.393, 0.575, 12.061], [5.227, 0.574, 6.012], [6.958, 6.632, 12.19], [0.638, 4.596, 6.409], [0.771, 6.004, 14.724], [5.017, 7.252, 7.625], [0.367, 1.022, 15.274], [3.726, 9.403, 14.321], [9.304, 4.631, 8.302], [4.519, 5.859, 5.476], [5.155, 7.275, 5.999], [0.322, 10.137, 7.493], [8.786, 2.634, 15.514], [4.083, 10.032, 12.848], [6.736, 7.377, 5.615], [9.238, 7.449, 13.334], [4.384, 8.617, 5.577], [4.37, 9.854, 8.123], [2.452, 9.18, 10.912], [9.716, 3.545, 10.768], [9.964, 3.394, 12.37], [8.979, 3.137, 6.152], [3.224, 7.873, 14.084], [10.008, 3.449, 9.187], [1.725, 3.522, 15.124], [8.74, 3.993, 13.26], [3.996, 3.338, 24.147], [2.006, 6.576, 21.606], [9.239, 1.927, 23.662], [3.998, 1.966, 25.621], [2.249, 4.456, 23.845], [6.301, 10.672, 21.345], [0.497, 3.341, 24.142], [7.456, 2.95, 22.031], [4.049, 4.502, 20.17], [2.187, 7.326, 19.669], [5.745, 1.927, 23.661], [3.994, 7.226, 25.592], [9.741, 4.001, 20.357], [10.434, 0.566, 21.75], [9.908, 3.446, 17.711], [2.251, 9.713, 23.833], [3.005, 1.3, 18.692], [6.87, 9.388, 17.364], [7.497, 4.786, 25.666], [0.76, 5.469, 18.124], [3.993, 4.784, 25.667], [0.5, 8.596, 24.113], [5.745, 5.934, 25.231], [9.245, 4.453, 23.85], [4.152, 6.008, 21.52], [4.002, 10.022, 25.651], [9.249, 0.671, 25.239], [9.129, 5.524, 17.659], [5.744, 4.454, 23.855], [0.499, 4.786, 25.66], [7.499, 8.592, 24.117], [4.748, 9.605, 20.26], [0.496, 7.226, 25.585], [5.742, 7.181, 23.639], [2.018, 4.8, 20.534], [9.276, 7.005, 21.416], [5.754, 9.71, 23.836], [2.249, 7.186, 23.635], [0.624, 8.39, 21.709], [8.025, 2.017, 19.776], [7.494, 1.968, 25.623], [0.501, 10.024, 25.651], [0.498, 1.967, 25.612], [8.848, 8.818, 18.03], [4.001, 8.593, 24.115], [7.494, 7.226, 25.594], [2.454, 1.646, 15.493], [4.289, 8.58, 21.896], [7.619, 7.093, 17.952], [4.019, 3.224, 21.928], [9.241, 7.182, 23.636], [7.503, 10.023, 25.656], [5.394, 4.486, 12.084], [5.457, 7.037, 16.333], [4.026, 2.412, 14.082], [2.248, 5.934, 25.224], [2.733, 10.04, 19.86], [7.494, 3.34, 24.148], [10.744, 5.862, 22.005], [5.976, 6.996, 21.583], [9.246, 5.934, 25.226], [7.682, 4.565, 18.662], [7.674, 8.304, 22.063], [5.752, 0.672, 25.24], [2.252, 1.93, 23.66], [0.985, 3.574, 19.206], [9.249, 9.711, 23.834], [2.252, 0.672, 25.237], [5.898, 3.66, 20.196], [0.758, 10.02, 20.301], [5.576, 2.112, 21.483], [0.528, 9.12, 18.349], [1.141, 1.595, 19.712], [10.026, 1.825, 16.644], [6.58, 3.803, 14.67], [10.017, 7.331, 16.942], [4.63, 1.2, 19.874], [2.155, 7.56, 16.769], [8.766, 9.05, 15.714], [5.485, 3.136, 13.365], [7.948, 3.72, 20.243], [5.014, 9.49, 15.269], [3.741, 1.23, 16.877], [4.93, 5.931, 18.846], [2.469, 10.216, 14.863], [9.691, 7.076, 19.388], [9.238, 0.526, 17.51], [6.994, 8.729, 13.793], [8.567, 5.212, 15.756], [4.493, 8.732, 18.334], [0.1, 7.977, 14.858], [1.18, 7.324, 18.172], [6.302, 1.889, 12.575], [6.884, 9.592, 15.498], [5.674, 7.372, 18.006], [1.342, 1.977, 17.292], [7.068, 0.744, 15.199], [7.612, 5.72, 21.244], [9.126, 9.695, 19.906], [8.449, 0.404, 21.624], [6.176, 8.115, 19.978], [3.041, 3.316, 18.84]]}, "run_times": ["melt and quench of 2 cells with the learned potential PET-MAD, 64 runs (174 atoms): 2,205 to 5,605 s each on 4 vCPUs (AMD EPYC, Intel Xeon).", "r²SCAN relaxation, 128 runs (174 atoms): 479 to 16,549 s each on 16 vCPUs (AMD EPYC, Intel Xeon).", "HSE06 single point, 4 runs (174 atoms): 662 to 1,140 s each on 16 vCPUs (AMD EPYC, Intel Xeon)."]}